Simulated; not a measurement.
{"property": "hyperfine couplings of a paramagnetic defect, as ESR and ENDOR would see them", "host": "rock-salt MgO", "formula": "MgO", "defect": "Co on a site of Mg", "symbol": "Co_Mg", "charge": -1, "spin_S": "1", "method": "Every coupling is calculated by DFT, and not measured, in the plane-wave PAW program VASP 6.6.1 (a patched build), with the tensors as in Szász, Hornos, Marsman and Gali (Phys. Rev. B 88, 075202). Each is under its method's name: the screened hybrid HSE06; DD-PBE0, an unscreened hybrid with a share of 1/ε∞ = 0.333 of exact exchange (with ε∞ from r²SCAN in our DFT code); the meta-GGA r²SCAN; or the GGA PBEsol. With less exact exchange a trapped carrier tends to spread further. The cell has 160 sites, on r²SCAN's lattice from our DFT code, with the Γ point alone, a cutoff of 405 eV and the PAW files Co_pv, Mg_pv and O. The starting structure and the spin came from an earlier search over sites, shapes and spins, in r²SCAN and HSE06 in our DFT code. HSE06 relaxed it at that spin, aiming at forces under 0.05 eV/Å. Each method was then made self-consistent at that one structure and spin, from HSE06's orbitals. The contact term includes VASP's perturbative term for the core's polarisation at Co and O, which VASP finds with a GGA's potential in every method. It leaves out the frozen core's polarisation at Mg. No zero-field splitting is given, since this method can't give one for spins on heavier atoms or on separate anions. The calculation is scalar-relativistic, with no spin–orbit coupling, and so has no g shift and no orbital term. It has no vibrations either. Nuclear spins, moments and abundances are from EasySpin's table, after Stone (IAEA INDC(NDS)-0658 and 0650).", "lab_check": "For transition-metal guests' own nuclei, the method missed its check against 28 measured couplings: HSE06's median error in a coupling's size was 39%, with 8 within 30%. DD-PBE0's was 39%, r²SCAN's 51% and PBEsol's 48%. Even the 16 d³ and d⁵ ions of V to Fe, which have little orbital moment, were all too small in size in HSE06, by 30 to 57%. The 5 d⁷ and d⁸ ions of Co, Ni and Cu, whose orbital term is left out, were all too large, by 15 to 216%. For nuclei other than transition-metal guests' own, the method passed its check against 73 measured couplings of 45 centres: HSE06's median error in a coupling's size was 7%, with 65 within 30%. DD-PBE0's was 7%, r²SCAN's 10% and PBEsol's 19%. HSE06's median error in 16 measured quadrupole couplings' sizes was 8%, and 58 of 71 centres had the point group of their source's model. Signs weren't checked, and many of the measured values were read from abstracts or from others' tables. Another 8 measured centres have no finished calculation. This centre was among the measured ones, and HSE06's error in size was +15% for the coupling of Co that it puts at 187 MHz.", "known_error": "In tests in HSE06 on a few centres, the largest coupling of the atom with the most spin changed by up to 7% in a cell twice as large (5 centres, in SiC, AlN, Si₃N₄ and HfO₂), by up to 3% with a higher cutoff and finer grids (9 centres), and by under 1% when relaxed further (10). In the first two of those tests, weaker couplings changed by up to 11% and 6%. All of those were at the Γ point. For five more centres in smaller cells of InGaZnO₄, In₂O₃ and ZnO, three of them at a mean-value point, the higher cutoff and finer grids changed none by over 4%. In narrower gaps the spin reaches further, and the errors are larger: for Se⁺ in Si, in PBEsol, 512 sites on a mesh changed the nearest Si's coupling by about 20%, and a weaker one by over a factor of two. Each PAW file was tested on a few small radicals or free ions, against all-electron X2C in PySCF in the same functional, with the coupling's operator by our own code. Each isotope below has VASP's error in a for the worst test with s-like spin, and for the worst with pure p or d spin, whose a comes from polarisation alone, where there was such a test. Those errors are percentages of the all-electron HSE06 value, and a positive one lies on the side away from zero. With p or d spin, much of r²SCAN's and PBEsol's difference from HSE06 in a is this error in the core's treatment, so b and the atoms' spins compare the functionals more fairly. The field gradients weren't tested in that way. Quadrupole couplings of B, Zn, Ga, Ge and In may be somewhat off. Searching 47 defects again, with three times the random moves, found a state that was over 0.1 eV lower at 5 of their 154 stable charges (3%), all in oxides.", "definitions": "Couplings are for H = S·A·I, with the state's whole spin S, and include the sign of the isotope's magnetic moment. The isotropic part a is the contact term. The axial part b is half of the dipolar principal value of largest size, so an axial tensor has a + 2b along its axis and a − b across it. At g = 2, 28.0 MHz splits a line by 1 mT. Vzz is the electric field gradient's principal value of largest size, and η is |Vxx − Vyy|/|Vzz|. In the methods other than HSE06, b and Vzz are from the principal values whose axes lie nearest to HSE06's. An atom's spin is the net spin, in electrons, of all the space that is nearer to it than to any other atom, so a vacancy's is shared among its neighbours. The parts by angular momentum are those within its PAW sphere, which misses much of a diffuse orbital and can take in some of a neighbour's. Places are in Å from the defect's middle. They and the axes are in the Cartesian frame of the primitive cell below. A small v is a vacancy.", "notes": ["Spin lies in the d shell of Co. Except in high-spin d⁵ and octahedral d³, the missing orbital term can change its couplings by up to a factor of three, or even their sign."], "structure_in_HSE06": {"in_words": "One Co lies on a 6-fold site of Mg, with 6 O at 2.21 Å.", "atoms_as_element_x_y_z_spin": ["Co 0.00 0.00 0.00 1.91", "O 0.00 0.00 -2.21 0.02", "O 0.00 -2.21 0.00 0.02", "O -2.21 0.00 0.00 0.02", "O 2.21 0.00 0.00 0.02", "O 0.00 2.21 0.00 0.02", "O 0.00 0.00 2.21 0.02", "Mg -2.07 0.00 -2.07 0.00", "Mg 0.00 -2.07 -2.07 0.00", "Mg 0.00 2.07 -2.07 0.00", "Mg 2.07 -2.07 0.00 0.00", "Mg -2.07 -2.07 0.00 0.00", "Mg 2.08 0.00 -2.07 0.00", "Mg 0.00 -2.07 2.08 0.00", "Mg -2.07 0.00 2.07 0.00", "Mg -2.07 2.08 0.00 0.00", "Mg 2.07 0.01 2.08 0.00", "Mg 0.00 2.08 2.08 0.00", "Mg 2.08 2.08 0.00 0.00"]}, "spin_on_all_atoms_by_element": {"HSE06": {"Co": 1.91, "Mg": -0.01, "O": 0.1}, "DD-PBE0": {"Co": 1.92, "Mg": -0.01, "O": 0.09}, "r²SCAN": {"Co": 1.88, "Mg": -0.01, "O": 0.12}, "PBEsol": {"Co": 1.85, "Mg": -0.01, "O": 0.16}}, "isotopes": {"⁵⁹Co": {"I": "7/2", "γ/2π_MHz/T": 10.077, "Q_barn": 0.42, "natural_abundance_percent": 100.0, "tests_on_radicals": {"with pure d spin": {"all_electron_a_in_HSE06_MHz": -307, "VASP's_error_percent": {"HSE06": 6, "r²SCAN": 34, "PBEsol": 7}}}}, "¹⁷O": {"I": "5/2", "γ/2π_MHz/T": -5.774, "Q_barn": -0.0256, "natural_abundance_percent": 0.038, "tests_on_radicals": {"with s-like spin": {"all_electron_a_in_HSE06_MHz": -275, "VASP's_error_percent": {"HSE06": 3, "r²SCAN": 15, "PBEsol": 6}}, "with pure p spin": {"all_electron_a_in_HSE06_MHz": -58.8, "VASP's_error_percent": {"HSE06": 5, "r²SCAN": 69, "PBEsol": 19}}, "VASP's_error_in_b_in_HSE06_percent": 2}}, "²⁵Mg": {"I": "5/2", "γ/2π_MHz/T": -2.608, "Q_barn": 0.199, "natural_abundance_percent": 10.0, "tests_on_radicals": {"with s-like spin": {"all_electron_a_in_HSE06_MHz": -177, "VASP's_error_percent": {"HSE06": 0, "r²SCAN": -6, "PBEsol": 0}}, "VASP's_error_in_b_in_HSE06_percent": 1}}}, "about_the_shells": "No symmetry was imposed on the runs. The approximate point group has those of the crystal's operations that keep the nearby atoms within 0.07 Å (0.2 Å in a flexible network, if its bonds match), and the main spins and their couplings within 15%, in HSE06 or on a mesh if one was run. Spins and tensors are averaged over it, since the supercell and its k-point often have less symmetry than the defect. Where they split like nuclei by more than that, the group found is too low. A shell is the nuclei of one element that lie about as far from the defect's middle and whose principal values match within about 5% of the largest, by symmetry or by chance. Its values are their mean, and its place, neighbours and axis are those of one of them. Only the defect's own atoms, those with the most spin and the most strongly coupled are given, and none that lies nearly as close to the defect's image in the next cell. The values are for one frozen structure, whose spin can be gathered on fewer atoms than ESR finds. A real centre that hops or tunnels between like distortions shows their average, and one on another of the host's sites may differ.", "approximate_point_group": "Oh", "shells": [{"nucleus": "⁵⁹Co", "count": 1, "role": "the defect's own and the one with the most spin in HSE06", "place_Å": "0.00 0.00 0.00", "neighbours": "6 O at 2.21 Å", "spin_on_each_atom": {"HSE06": 1.909, "DD-PBE0": 1.919, "r²SCAN": 1.884, "PBEsol": 1.849}, "spin_in_its_sphere_in_HSE06": {"s": 0.004, "p": 0.005, "d": 1.91}, "isotropic_a_MHz": {"HSE06": -187, "DD-PBE0": -194, "r²SCAN": -165, "PBEsol": -161}, "core's_part_of_a_in_HSE06_MHz": -238, "axial_b_MHz": {"HSE06": 0.0, "DD-PBE0": 0.0, "r²SCAN": 0.0, "PBEsol": 0.0}, "principal_values_in_HSE06_MHz": [-187, -187, -187], "quadrupole_coupling_eQVzz/h_MHz": {"HSE06": 0.0, "DD-PBE0": 0.0, "r²SCAN": 0.0, "PBEsol": 0.0}}, {"nucleus": "¹⁷O", "count": 6, "place_Å": "2.21 0.00 0.00", "from_the_nearest_atom_with_the_most_spin_Å": 2.21, "neighbours": "5 Mg at 2.01 to 2.08 Å and 1 Co at 2.21 Å", "spin_on_each_atom": {"HSE06": 0.017, "DD-PBE0": 0.015, "r²SCAN": 0.02, "PBEsol": 0.025}, "spin_in_its_sphere_in_HSE06": {"s": 0.003, "p": 0.013}, "isotropic_a_MHz": {"HSE06": -15.1, "DD-PBE0": -14.7, "r²SCAN": -16.7, "PBEsol": -17.2}, "core's_part_of_a_in_HSE06_MHz": 0.96, "axial_b_MHz": {"HSE06": -2.55, "DD-PBE0": -2.47, "r²SCAN": -2.71, "PBEsol": -3.1}, "principal_values_in_HSE06_MHz": [-20.2, -12.6, -12.6], "axis_of_b_in_HSE06": "1.00 0.00 0.00", "quadrupole_coupling_eQVzz/h_MHz": {"HSE06": -0.51, "DD-PBE0": -0.44, "r²SCAN": -0.57, "PBEsol": -0.85}, "η_in_HSE06": 0.0}, {"nucleus": "²⁵Mg", "count": 6, "place_Å": "4.22 0.00 0.00", "from_the_nearest_atom_with_the_most_spin_Å": 4.22, "neighbours": "6 O at 2.01 to 2.11 Å", "spin_on_each_atom": {"HSE06": 0.003, "DD-PBE0": 0.002, "r²SCAN": 0.003, "PBEsol": 0.004}, "spin_in_its_sphere_in_HSE06": {"s": 0.001, "p": 0.001}, "isotropic_a_MHz": {"HSE06": -1.0, "DD-PBE0": -0.91, "r²SCAN": -1.13, "PBEsol": -1.48}, "axial_b_MHz": {"HSE06": -0.12, "DD-PBE0": -0.11, "r²SCAN": -0.13, "PBEsol": -0.14}, "principal_values_in_HSE06_MHz": [-1.24, -0.89, -0.89], "axis_of_b_in_HSE06": "1.00 0.00 0.00", "quadrupole_coupling_eQVzz/h_MHz": {"HSE06": -4.42, "DD-PBE0": -4.45, "r²SCAN": -4.44, "PBEsol": -3.93}, "η_in_HSE06": 0.0}], "agreement_between_methods": {"about": "Each is against HSE06. The overlap is 1 − Σ|s − s′|/Σ(|s| + |s′|) over all atoms, and is 1 where their spins are the same. The counts and the mean are over the shells above that have a principal value of 5 MHz or more in HSE06, and the mean is of the changes' sizes, in the principal value whose axis lies nearest to that of HSE06's largest.", "DD-PBE0": {"overlap_of_the_atoms'_spins": 0.99, "shells_with_the_same_sign_of_a": "2 of 2", "same_strongest_shell": true, "mean_change_in_the_largest_principal_value_percent": 3}, "r²SCAN": {"overlap_of_the_atoms'_spins": 0.99, "shells_with_the_same_sign_of_a": "2 of 2", "same_strongest_shell": true, "mean_change_in_the_largest_principal_value_percent": 10}, "PBEsol": {"overlap_of_the_atoms'_spins": 0.97, "shells_with_the_same_sign_of_a": "2 of 2", "same_strongest_shell": true, "mean_change_in_the_largest_principal_value_percent": 15}}, "host_crystal": {"space_group": "Fm-3m", "primitive_cell_Å": ["2.1019 -2.1019 0.0000", "-2.1019 0.0000 -2.1019", "2.1019 2.1019 0.0000"], "supercell_matrix": [[1, 4, 5], [-1, -2, 3], [3, -2, -1]], "nearest_image_Å": 12.6}, "run_times": ["a rough start in PBEsol or PBEsol+U, an HSE06 relaxation, and the couplings in HSE06 and then in the three other methods, in VASP (160 atoms): 5,972 s on 16 vCPUs (AMD EPYC)."]}